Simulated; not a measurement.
{"formula": "PuZrAs2", "space_group": "R-3m", "property": "electric field gradients and quadrupole couplings", "method": {"name": "r²SCAN", "program": "dft", "known_error": "In our tests on 74 crystals, none a known magnet or with a U, 83 quadrupole couplings lay typically 10% from the measured ones, but small ones can be far off, and in four salts with nearly degenerate d orbitals Fe's Mössbauer splittings were mostly 1.6 to 3 times too large."}, "notes": ["The gradients are for atoms at rest. Vzz is the tensor's principal value of largest size. A coupling is the size of eQVzz/h, for the isotope's tabulated quadrupole moment Q (Stone, IAEA, INDC(NDS)-0833, 2021).", "Spin–orbit coupling is left out, which can move the gradients at and beside Pu. In our tests it moved some heavy elements' by next to nothing, and Bi's in Bi₂Se₃ by over half.", "The gradients are those of the magnetic state, whose order, uneven filling of the orbitals or slight distortion can give a site a gradient or an asymmetry that the structure's symmetry forbids. Where it makes a site's atoms differ, the largest is given. An NQR line leaves out the hyperfine field of that order, which would split it.", "The remaining notes are on the crystal's structure and ground state.", "A partly filled 5f shell has several states in r²SCAN, and a calculation can end in one that is up to 0.1 eV per atom above the lowest, with another gap and another ranking of the magnetic orders. In our tests, r²SCAN's volumes for metals with moments on plutonium ran from 6% too small to 10% too large.", "The ground state's moments on plutonium are the spins alone, without the orbital moments that spin–orbit coupling brings. The real moments on plutonium, and their order, may be quite different, and in many such metals they vanish.", "DFT can miss strong correlation in the 5f bands of plutonium, so the real states at the Fermi level may be quite different.", "r²SCAN can give a metal moments that are too large, or that the real one lacks, and can choose the wrong order."], "caution": "Some of these results are doubtful; see the notes after them.", "values": {"sites": {"Pu": {"Vzz_1e21_V_per_m2": null}, "Zr": {"Vzz_1e21_V_per_m2": -2.23, "asymmetry": 0.0, "isotope": "91Zr", "quadrupole_coupling_size_MHz": 9.5, "highest_NQR_line_MHz": 2.85}, "As": {"Vzz_1e21_V_per_m2": -0.56, "asymmetry": 0.0, "Vzz_axis": "along c", "isotope": "75As", "quadrupole_coupling_size_MHz": 4.18, "highest_NQR_line_MHz": 2.09}}}, "structure": {"cell": {"a": 3.965, "c": 19.941}, "sites": [["Pu", "3a", 0, 0, 0], ["Zr", "3b", 0, 0, 0.5], ["As", "6c", 0, 0, 0.244]], "relaxed_in": "r²SCAN", "starting_structure": "a calculated one from the Alexandria database"}, "ground_state": {"method": "r²SCAN", "program": "dft", "energy_above_hull_meV_per_atom": 0, "magnetic_order": "antiferromagnetic"}, "notes_on_the_results": {"notes": ["In 10²¹ V/m², Vzz comes out as −8.01 (asymmetry 0.00) at Pu. That isn't given as a value, since the f shell may be partly filled, and this calculation can't be relied on for which of its orbitals are filled.", "By Löwdin's projections, As's p orbital along the axis of Vzz holds 1.26 electrons, and the two across it 1.25 each on average. These counts move charge from anions to cations, so they compare only between sites with like neighbours, and to about 0.03 electron. In our tests an imbalance of under 0.2 electron followed the gradient poorly.", "At Zr, a coarser mesh of k-points may change the gradient by up to a quarter, or by 0.04 × 10²¹ V/m² where it is small.", "The remaining notes are on the crystal's structure and ground state.", "The ground state's bands, in r²SCAN, touch or overlap only slightly, and that functional can close a real gap."]}, "run_times": {"this_property": ["r²SCAN single point with electric field gradients, 2 runs (8 atoms, spin-polarised): 33 s (1,024 k-points) and 76 s (2,646 k-points) on 16 vCPUs (Intel Xeon).", "r²SCAN single point (8 atoms, 675 k-points, spin-polarised): 22 s on 16 vCPUs (Intel Xeon).", "Together these used 35 vCPU-minutes."]}}